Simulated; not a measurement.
{"material": "amorphous SiO₂/largely crystalline HfO₂ with an oxide layer of 50% Gd and 50% La", "family": "dipole layers between amorphous silica and largely crystalline hafnia", "design": {"dopant": "La", "codopant": "Gd", "share": 50}, "added_cations_1e14_per_cm2": {"Gd": 3.63, "La": 3.63}, "method": "Learned potentials made this structure. NEP89 quenched the two films, and PET-MAD relaxed them, and then, with every mass set to 25 u, melted the middle of the stack at 5000 K, held it at 3200 K for 4.5 ps, cooled it to 1400 K in 9 ps and then to 100 K, and relaxed it. r²SCAN in VASP at 420 eV (PAW, Γ point, dipole correction) then relaxed it for up to 12 steps, towards 0.12 eV/Å. Atoms tagged 0 stayed where the potentials put them, and those tagged 2 moved as one body. A threshold shift is the vacuum step of a blank, which is the same stack with a layer of HfO₂, less this stack's. The learned potential is poor for open 4f shells, so it melted Y in place of Gd, and only the DFT relaxation tells the two apart. There Gd is trivalent, with its 4f electrons held in the core, so their levels are left out of the gap. Our DFT code has no PAW file of Eu, Gd or Yb with 4f in the core, so VASP calculated these cells. The undoped ones are our DFT code's.", "check_against_measurements": "This method missed its check: for six elements, differences between mean shifts were 0.32 V off, where 0.25 was allowed and predicting no change gives 0.44. That supports a large change's direction, and not its size. The other quantities are unchecked. Measured with Gd alone, in other stacks: about −0.35 V from a cap of unknown dose, though +0.11 V without the gate's silicon overlayer (Caraveo-Frescas et al., Applied Physics Letters, 2012).", "limits": "There is no silicon channel, gate metal or fixed charge, and the layer was put at the interface by hand. The potentials have no explicit long-range electrostatics. PET-MAD's energies favour large dipoles more than r²SCAN's do, so it probably exaggerates differences between layers. The slab's free faces can set its gap. The melt's height is fixed by an assumed volume for each oxide, which the added thickness mostly repeats.", "note": "This is one small glass. Its step scatters from glass to glass by 0.6 to 1.2 V, depending on the layer, so only the mean of many is a prediction. A state's shares are of its weight inside VASP's PAW spheres, and another division would give other shares.", "zero_of_the_shifts": "The blank only adds HfO₂ to HfO₂, which should shift nothing, yet its vacuum step lies 0.26 ± 0.05 V from that of the stack with no layer, for an unknown cause. So the zero of these shifts is unsure by about that much, and those from the blank were mostly more negative than the measured ones.", "threshold_shift_of_all_cells_V": {"mean": -0.617, "standard_error": 0.077, "cells": 128, "mean_from_the_stack_with_no_layer": -0.352}, "r2SCAN": {"vacuum_step_hafnia_less_silica_eV": -0.175, "slab_gap_eV": 3.934, "highest_filled_state_shares": {"Si": 0.0, "O": 0.9, "Hf": 0.05, "La": 0.04, "Gd": 0.02}, "lowest_empty_state_shares": {"Si": 0.3, "O": 0.52, "Hf": 0.03, "La": 0.02, "Gd": 0.13}, "threshold_shift_V": -1.441, "largest_force_left_eV_per_angstrom": 0.549, "dopants": {"Gd": {"effective_coordination_number": 4.79, "oxygen_bond_angstrom": 2.263, "share_of_its_oxygens_on_Si": 0.22, "share_of_its_oxygens_on_Hf": 0.67}, "La": {"effective_coordination_number": 5.34, "oxygen_bond_angstrom": 2.441, "share_of_its_oxygens_on_Si": 0.22, "share_of_its_oxygens_on_Hf": 0.74}}, "Si_O_Si_bridges": 43, "oxygens_on_one_Si": 9, "O_O_bonds": 0}, "structure_from_the_learned_potentials": {"cell_angstrom": [10.5, 10.5, 29.0], "elements": "Si O Si O O O O O O Si O O O O Si Si O Si O Si O O O O Si O Si Si O O Si O O Si Si Si O O O Si O Si O O O Si Si Si Si O O O O O O O O O O O Si Si O O Si O O Si O O O O Hf O O O O O O O O O O O Hf Hf Hf O Hf O O O O O Hf Hf O O Hf O Hf O O O Hf O O O O Hf Hf O O Hf O O O O Hf Hf O O Hf Hf O O Hf O O Hf O O O Hf Hf O O O Hf O Hf O Hf O La Gd Gd O O O O La La O O O O O O Gd O Gd La O", "tags": "11101010110010101110000110000110000010011010110111100110111000100001110011112122211211121222111221212222121122212221211121121112211112211221222211111111111111111111", "positions_angstrom": [[5.614, 6.03, 12.691], [0.395, 1.451, 10.545], [3.228, 7.749, 11.558], [9.895, 1.526, 6.002], [4.683, 3.096, 10.297], [2.95, 8.216, 5.279], [4.431, 6.651, 11.681], [3.954, 6.67, 8.704], [2.203, 2.744, 12.19], [1.368, 0.194, 14.474], [7.539, 0.433, 5.233], [5.524, 9.154, 5.204], [1.704, 7.115, 11.544], [8.316, 4.594, 7.645], [6.816, 9.158, 10.621], [4.426, 3.384, 8.527], [6.519, 1.98, 12.139], [7.229, 4.606, 8.85], [2.487, 2.54, 9.716], [0.412, 2.685, 6.544], [1.203, 8.597, 7.191], [1.874, 0.763, 8.169], [1.94, 2.366, 6.128], [7.452, 6.034, 9.582], [8.132, 6.621, 10.945], [10.326, 4.081, 5.979], [7.068, 9.426, 5.674], [8.041, 10.284, 8.274], [0.317, 2.795, 8.173], [5.84, 8.388, 9.571], [0.718, 1.89, 12.12], [9.375, 7.399, 7.225], [2.1, 6.208, 6.774], [9.219, 7.242, 5.607], [4.06, 9.236, 5.934], [2.875, 1.327, 6.979], [2.98, 0.587, 14.467], [3.12, 4.274, 8.199], [8.546, 5.795, 5.282], [6.171, 3.265, 11.323], [6.051, 9.531, 11.97], [1.636, 7.568, 6.001], [8.12, 8.225, 10.867], [5.764, 4.244, 8.174], [7.26, 3.604, 10.156], [3.307, 2.315, 11.064], [8.265, 1.59, 6.11], [4.378, 8.214, 8.95], [0.603, 6.797, 10.367], [3.895, 0.927, 11.502], [7.499, 10.374, 9.779], [0.289, 7.352, 5.074], [3.415, 0.221, 5.935], [9.73, 6.172, 11.036], [3.377, 8.643, 10.189], [9.588, 9.929, 7.938], [7.188, 6.307, 12.233], [5.272, 6.54, 14.184], [10.183, 2.88, 12.791], [7.849, 1.303, 7.689], [10.303, 8.498, 7.988], [2.657, 5.803, 8.248], [1.417, 5.853, 9.318], [7.112, 9.356, 7.306], [8.732, 4.411, 6.101], [4.313, 8.902, 7.485], [8.168, 8.371, 5.073], [1.143, 1.829, 9.166], [3.333, 8.644, 12.922], [0.119, 8.094, 9.523], [4.19, 2.051, 7.625], [7.878, 3.098, 5.608], [4.086, 9.596, 18.138], [6.419, 3.531, 18.972], [0.746, 8.299, 20.137], [7.87, 8.415, 19.844], [0.741, 4.218, 23.926], [0.928, 3.127, 19.421], [4.242, 4.219, 23.926], [0.742, 9.468, 23.927], [9.494, 1.809, 21.917], [4.157, 0.519, 20.263], [5.126, 0.945, 17.764], [7.742, 9.467, 23.926], [8.031, 10.077, 17.972], [4.537, 4.69, 18.578], [6.126, 7.406, 19.724], [4.244, 9.467, 23.926], [2.483, 7.117, 19.76], [5.993, 9.785, 22.107], [5.991, 1.812, 21.917], [9.494, 9.784, 22.106], [0.715, 6.273, 15.07], [9.249, 3.678, 17.986], [4.518, 10.323, 13.025], [2.492, 8.317, 23.497], [4.239, 7.027, 23.864], [0.867, 0.472, 12.91], [9.493, 3.068, 23.499], [1.088, 9.17, 14.988], [4.243, 5.652, 22.396], [7.745, 4.218, 23.927], [7.745, 7.026, 23.867], [4.244, 1.778, 23.873], [9.503, 7.206, 19.755], [2.492, 4.536, 22.108], [0.726, 5.767, 20.227], [2.625, 5.628, 18.261], [9.493, 4.532, 22.104], [5.993, 3.067, 23.5], [9.493, 8.316, 23.498], [4.219, 8.703, 16.318], [0.743, 7.026, 23.87], [4.244, 0.405, 22.401], [2.487, 7.063, 21.913], [4.231, 8.314, 19.731], [0.743, 1.777, 23.872], [9.67, 8.743, 18.088], [0.775, 4.712, 18.209], [0.815, 9.793, 18.765], [2.494, 1.815, 21.918], [4.289, 5.89, 20.295], [9.886, 2.102, 16.802], [2.493, 3.069, 23.501], [0.945, 3.639, 16.499], [9.996, 6.25, 17.973], [2.369, 1.812, 19.817], [5.994, 4.535, 22.108], [5.994, 7.06, 21.915], [5.646, 1.731, 19.557], [7.885, 5.811, 20.257], [6.138, 8.984, 18.166], [3.943, 3.067, 19.615], [7.744, 0.402, 22.399], [0.742, 5.654, 22.397], [6.246, 2.857, 15.036], [4.531, 3.886, 16.798], [7.743, 1.776, 23.869], [0.744, 0.404, 22.4], [7.484, 0.91, 19.792], [7.745, 5.651, 22.397], [9.496, 7.06, 21.915], [5.993, 8.317, 23.496], [2.494, 9.788, 22.109], [2.69, 7.521, 15.11], [9.661, 7.537, 16.149], [0.194, 4.211, 14.52], [2.425, 0.544, 18.178], [2.26, 8.432, 18.099], [0.924, 0.477, 20.369], [5.625, 0.318, 14.526], [8.681, 3.174, 20.018], [7.673, 1.463, 14.164], [5.869, 6.261, 18.023], [9.901, 0.715, 18.257], [7.963, 9.069, 16.169], [0.459, 1.19, 15.366], [8.968, 3.295, 15.292], [5.564, 4.426, 12.289], [4.528, 1.883, 15.85], [8.018, 1.23, 16.708], [6.26, 7.729, 16.136], [7.182, 4.272, 16.588], [7.926, 6.313, 15.824]]}, "structure_after_r2SCAN": {"cell_angstrom": [10.5, 10.5, 29.0], "elements": "Si O Si O O O O O O Si O O O O Si Si O Si O Si O O O O Si O Si Si O O Si O O Si Si Si O O O Si O Si O O O Si Si Si Si O O O O O O O O O O O Si Si O O Si O O Si O O O O Hf O O O O O O O O O O O Hf Hf Hf O Hf O O O O O Hf Hf O O Hf O Hf O O O Hf O O O O Hf Hf O O Hf O O O O Hf Hf O O Hf Hf O O Hf O O Hf O O O Hf Hf O O O Hf O Hf O Hf O La Gd Gd O O O O La La O O O O O O Gd O Gd La O", "tags": "11101010110010101110000110000110000010011010110111100110111000100001110011112122211211121222111221212222121122212221211121121112211112211221222211111111111111111111", "positions_angstrom": [[5.695, 5.996, 12.623], [0.409, 1.186, 10.46], [3.373, 7.851, 11.584], [9.895, 1.526, 6.002], [4.587, 3.097, 10.268], [2.95, 8.216, 5.279], [4.499, 6.643, 11.658], [3.954, 6.67, 8.704], [2.108, 2.667, 12.173], [1.785, 0.195, 14.318], [7.539, 0.433, 5.233], [5.524, 9.154, 5.204], [1.838, 7.228, 11.506], [8.316, 4.594, 7.645], [6.908, 9.013, 10.531], [4.426, 3.384, 8.527], [6.12, 1.762, 12.055], [7.247, 4.498, 8.872], [2.344, 2.64, 9.722], [0.412, 2.685, 6.544], [1.203, 8.597, 7.191], [1.874, 0.763, 8.169], [1.94, 2.366, 6.128], [7.577, 5.87, 9.649], [8.267, 6.537, 10.956], [10.326, 4.081, 5.979], [7.068, 9.426, 5.674], [8.041, 10.284, 8.274], [0.317, 2.795, 8.173], [5.96, 8.245, 9.459], [0.701, 1.609, 12.036], [9.375, 7.399, 7.225], [2.1, 6.208, 6.774], [9.219, 7.242, 5.607], [4.06, 9.236, 5.934], [2.875, 1.327, 6.979], [3.343, 0.739, 14.18], [3.12, 4.274, 8.199], [8.546, 5.795, 5.282], [6.061, 3.149, 11.288], [6.173, 9.326, 11.889], [1.636, 7.568, 6.001], [8.243, 8.129, 10.748], [5.764, 4.244, 8.174], [7.191, 3.422, 10.135], [3.21, 2.254, 11.004], [8.265, 1.59, 6.11], [4.445, 8.188, 8.931], [0.706, 6.851, 10.393], [3.757, 0.817, 11.268], [7.519, 10.323, 9.778], [0.289, 7.352, 5.074], [3.415, 0.221, 5.935], [9.876, 6.155, 11.103], [3.53, 8.696, 10.179], [9.588, 9.929, 7.938], [7.281, 6.261, 12.212], [5.429, 6.506, 14.122], [10.052, 2.518, 12.596], [7.849, 1.303, 7.689], [10.303, 8.498, 7.988], [2.657, 5.803, 8.248], [1.446, 5.86, 9.336], [7.112, 9.356, 7.306], [8.732, 4.411, 6.101], [4.313, 8.902, 7.485], [8.168, 8.371, 5.073], [1.105, 1.79, 9.148], [3.601, 8.765, 12.896], [0.15, 8.093, 9.512], [4.19, 2.051, 7.625], [7.878, 3.098, 5.608], [4.625, 9.805, 17.727], [6.911, 3.698, 18.416], [1.257, 8.466, 19.583], [8.394, 8.582, 19.354], [1.258, 4.359, 23.363], [1.46, 3.279, 18.846], [4.759, 4.359, 23.363], [1.259, 9.608, 23.364], [10.011, 1.95, 21.354], [4.671, 0.665, 19.712], [5.683, 1.11, 17.326], [8.259, 9.607, 23.363], [8.546, 10.304, 17.539], [5.081, 4.856, 18.078], [6.666, 7.57, 19.196], [4.76, 9.608, 23.363], [3.01, 7.292, 19.237], [6.51, 9.925, 21.544], [6.508, 1.952, 21.354], [10.01, 9.925, 21.543], [1.176, 6.299, 14.613], [9.808, 3.993, 17.533], [4.828, 10.499, 12.82], [3.009, 8.457, 22.934], [4.756, 7.168, 23.301], [1.104, 0.24, 12.79], [10.01, 3.208, 22.936], [1.579, 9.259, 15.051], [4.76, 5.793, 21.833], [8.262, 4.358, 23.364], [8.262, 7.166, 23.304], [4.761, 1.918, 23.311], [10.023, 7.39, 19.215], [3.009, 4.677, 21.545], [1.256, 5.915, 19.668], [3.139, 5.878, 17.66], [10.01, 4.672, 21.541], [6.51, 3.208, 22.937], [10.01, 8.457, 22.935], [4.711, 8.912, 15.948], [1.26, 7.166, 23.308], [4.761, 0.546, 21.838], [3.004, 7.203, 21.35], [4.77, 8.461, 19.239], [1.26, 1.917, 23.309], [10.142, 8.948, 17.596], [1.294, 4.923, 17.704], [1.329, 9.958, 18.206], [3.011, 1.955, 21.356], [4.753, 6.032, 19.749], [10.414, 2.345, 16.434], [3.01, 3.21, 22.938], [1.502, 3.779, 16.034], [10.583, 6.5, 17.418], [2.885, 1.983, 19.269], [6.511, 4.675, 21.546], [6.51, 7.201, 21.352], [6.163, 1.933, 19.1], [8.403, 5.97, 19.706], [6.687, 9.171, 17.679], [4.467, 3.23, 19.12], [8.261, 0.543, 21.836], [1.259, 5.795, 21.834], [6.714, 2.983, 14.692], [4.904, 4.118, 16.302], [8.26, 1.916, 23.306], [1.261, 0.545, 21.837], [7.987, 1.062, 19.325], [8.262, 5.792, 21.834], [10.013, 7.2, 21.352], [6.51, 8.458, 22.934], [3.011, 9.929, 21.546], [3.185, 7.414, 15.249], [10.181, 7.776, 15.588], [0.775, 4.215, 14.011], [2.959, 0.734, 17.628], [2.8, 8.602, 17.62], [1.486, 0.612, 19.812], [6.025, 0.33, 14.313], [9.188, 3.339, 19.499], [8.111, 1.457, 14.017], [6.372, 6.43, 17.517], [10.4, 0.915, 17.834], [8.509, 9.481, 15.62], [0.893, 1.317, 15.063], [9.499, 3.497, 14.934], [5.606, 4.387, 12.232], [4.919, 2.068, 15.502], [8.498, 1.545, 16.416], [6.773, 8.11, 15.594], [7.698, 4.568, 16.058], [8.384, 6.622, 15.24]]}, "run_times": ["melt and quench of 2 cells with the learned potential PET-MAD, 64 runs (164 atoms): 2,233 to 5,214 s each on 4 vCPUs (AMD EPYC, Intel Xeon).", "r²SCAN relaxation in VASP, 128 runs (164 atoms): 1,324 to 6,794 s each on 16 vCPUs (AMD EPYC, Intel Xeon).", "HSE06 single point in VASP, 4 runs (164 atoms): 1,535 to 2,508 s each on 16 vCPUs (AMD EPYC)."]}